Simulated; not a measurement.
{"formula": "YMoN3", "space_group": "C2/c", "property": "surface energy and band edges", "of": {"face": "(0 1 0)", "termination": "2 N, with Y at 0.57 Å beneath it as cut"}, "method": {"name": "r²SCAN on a slab, with HSE06 for the band edges that are marked so", "program": "dft", "known_error": "In our tests on ten faces, ionisation energies were on average 0.4 eV off in HSE06 and 0.8 in r²SCAN, and up to 1.1 and 1.7 too low (MgO), and seven faces' affinities 0.3 and 0.4 eV off on average, and up to 0.9 and 1.2; the surface energy is untested."}, "notes": ["The band edges are the crystal's own, and leave out the face's states in the gap.", "The cut isn't flat, but goes round some atoms.", "The cut breaks 12.6 Y–N (2.29 to 2.35 Å) bonds per nm², for the two new faces together.", "The slab is bare and stoichiometric. A learned potential (PET-OMat) chose its cut and starting positions, from which r²SCAN relaxed it, with its middle held. A reconstruction may have been missed.", "The remaining notes are on the crystal's structure and ground state.", "The gap in r²SCAN is typically 20 to 30% too narrow, by our tests."], "values": {"surface_energy_J_per_m2": 1.14, "ionisation_energy_eV": 6.25, "electron_affinity_eV": 3.93, "ionisation_energy_hse06_eV": 6.67, "electron_affinity_hse06_eV": 3.69, "gap_at_face_eV": 1.91, "filled_surface_states_above_valence_top_eV": 0.41, "tensile_surface_stress_averaged_over_directions_N_per_m": 1.8, "outer_atoms_move_out_from_slab_middle_A": {"N": -0.23}}, "structure": {"cell": {"a": 10.927, "b": 9.396, "c": 6.2, "beta": 110.74}, "sites": [["Y", "4e", 0, 0.0872, 0.25], ["Y", "4e", 0, 0.6981, 0.25], ["Mo", "8f", 0.2097, 0.4078, 0.2358], ["N", "8f", 0.1107, 0.1116, 0.6523], ["N", "8f", 0.1344, 0.2415, 0.1517], ["N", "8f", 0.1417, 0.4952, 0.4529]], "relaxed_in": "r²SCAN", "starting_structure": "a calculated one from the Materials Project", "slab": {"atoms": 100, "thickness_A": 23.5, "surface_cell": {"a": 6.2, "b": 10.48, "gamma": 102.8}}}, "ground_state": {"method": "r²SCAN", "program": "dft", "energy_above_hull_meV_per_atom": 0, "magnetic_order": "none"}, "run_times": {"this_property": ["The learned potential PET-OMat, first guess at the structure, which DFT may not use (20 atoms): 10 s on 4 vCPUs (AMD EPYC).", "The learned potential PET-OMat, screening and relaxations of candidate slabs, 3 runs (at most 128 atoms): from 2.6 min (1 face) to 13 min (14 faces) on 16 vCPUs (AMD EPYC), summing to 18 min.", "r²SCAN relaxation in a fixed cell, 9 runs (cell with vacuum): from 20 s (40 atoms, 9 k-points, 8 steps) to 54 s (100 atoms, 6 k-points, 4 steps) on 16 vCPUs (AMD EPYC), summing to 5.5 min.", "r²SCAN single point, 10 runs (cell with vacuum): from 12 s (40 atoms, 9 k-points) to 46 s (100 atoms, 8 k-points) on 16 vCPUs (AMD EPYC), summing to 3.3 min.", "r²SCAN single point, 6 runs: from 12 s (20 atoms, 45 k-points) to 35 s (40 atoms, 4 k-points, cell with vacuum) on 4 vCPUs (AMD EPYC), summing to 2.3 min.", "r²SCAN single point with band energies, 4 runs (cell with vacuum): from 30 s (60 atoms, 9 k-points, bands at 20 k-points) to 90 s (100 atoms, 8 k-points, bands at 17 k-points) on 16 vCPUs (AMD EPYC), summing to 3.2 min.", "r²SCAN single point with band energies, 2 runs (20 atoms, bands at 1 k-point): 10 s (36 k-points) and 10 s (30 k-points) on 4 vCPUs (AMD EPYC).", "HSE06 single point with band energies (20 atoms, 36 k-points, bands at 5 k-points): 26 s on 16 vCPUs (AMD EPYC).", "HSE06 single point, 4 runs (4 k-points, cell with vacuum): from 6.9 min (40 atoms) to 15 min (60 atoms) on 16 vCPUs (AMD EPYC), summing to 44 min.", "Together these used 20 vCPU-hours.", "These runs were for 5 cuts of its faces together."]}}